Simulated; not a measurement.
{"formula": "MgHg4Se5", "space_group": "I-4m2", "property": "phonon spectrum", "method": {"name": "harmonic phonons by finite displacements in r²SCAN+rVV10", "program": "Our DFT code for the forces and phonopy 4.13 for the interpolation, with our own scripts for the force constants and sums", "known_error": "In our tests of r²SCAN, 11 of 136 crystals with a measured structure had an imaginary mode, and in 7 crystals whose lowest mode was at 20i to 73i cm⁻¹, VASP's lay within 9 cm⁻¹ of it."}, "notes": ["The force constants are from frozen waves at 4 distinct wavevectors, on a superlattice that is at least 8 Å across. One 10.5 Å across wasn't run, since it might have passed our limits on one calculation's memory, time or number of runs. The softest waves were calculated again with more k-points.", "The electrons are smeared by 0.15 eV, which weakens any anomaly that comes from the Fermi surface.", "The k-points can move a metal's low modes far: in our tests a denser mesh raised one by half in one metal, and made a large imaginary one real in another.", "A negative frequency is an imaginary one.", "Wavevectors q are in the reciprocal axes of the conventional cell.", "The values leave out spin–orbit coupling."], "caution": "Some of these results are doubtful; see the notes after them.", "values": {"has_imaginary_modes": null, "highest_frequency_cm-1": 302, "optical_frequencies_at_gamma_cm-1": [10, 10, 18, 18, 22, 22, 45, 45, 55, 65, 92, 117, 129, 129, 142, 142, 149, 156, 156, 165, 165, 169, 170, 171, 284, 284, 290], "frequencies_at_zone_boundary_cm-1": {"q = (1/2, 1/2, 0)": [7, 10, 13, 14, 17, 18, 23, 43, 44, 84, 92, 93, 95, 147, 147, 161, 164, 165, 166, 170, 171, 171, 171, 172, 176, 177, 179, 259, 284, 284], "q = (0, 0, 1)": [9, 9, 15, 15, 16, 16, 19, 19, 29, 34, 45, 45, 77, 88, 128, 128, 129, 143, 143, 156, 156, 165, 165, 167, 169, 169, 171, 284, 284, 302], "q = (1/2, 0, 1/2)": [16, 17, 18, 18, 21, 23, 26, 34, 47, 51, 81, 83, 84, 119, 132, 146, 147, 148, 149, 154, 155, 161, 169, 176, 179, 180, 180, 269, 284, 288]}, "dispersion_cm-1": {"(ζ, 0, 0)": {"ζ = 0": [0, 0, 0, 10, 10, 18, 18, 22, 22, 45, 45, 55, 65, 92, 117, 129, 129, 142, 142, 149, 156, 156, 165, 165, 169, 171, 171, 284, 284, 290], "ζ = 1/2*": [16, 17, 18, 20, 21, 21, 26, 34, 47, 51, 81, 83, 83, 119, 132, 146, 147, 148, 149, 154, 156, 161, 169, 176, 179, 180, 180, 269, 285, 288], "ζ = 1": [9, 9, 15, 15, 16, 16, 19, 19, 29, 34, 45, 45, 77, 88, 128, 128, 129, 143, 143, 156, 156, 165, 165, 167, 169, 169, 171, 284, 284, 302]}, "(ζ, ζ, 0)": {"ζ = 0": [0, 0, 0, 10, 10, 18, 18, 22, 22, 45, 45, 55, 65, 92, 117, 129, 129, 142, 142, 149, 156, 156, 165, 165, 169, 171, 171, 284, 284, 290], "ζ = 1/4*": [-28, -21, -12, 25, 27, 29, 43, 43, 48, 72, 78, 82, 85, 112, 131, 149, 150, 156, 159, 160, 161, 161, 162, 165, 170, 173, 174, 265, 285, 288], "ζ = 1/2": [7, 10, 13, 14, 17, 18, 23, 43, 44, 84, 92, 93, 95, 147, 147, 161, 164, 165, 166, 170, 171, 171, 171, 172, 176, 177, 179, 259, 284, 284]}, "(0, 0, ζ)": {"ζ = 0": [0, 0, 0, 10, 10, 18, 18, 22, 22, 45, 45, 55, 65, 92, 117, 129, 129, 142, 142, 149, 156, 156, 165, 165, 169, 171, 171, 284, 284, 290], "ζ = 1/2*": [9, 9, 9, 9, 17, 18, 18, 20, 20, 45, 45, 45, 73, 90, 124, 129, 129, 143, 143, 156, 156, 156, 165, 165, 168, 170, 173, 284, 284, 296], "ζ = 1": [9, 9, 15, 15, 16, 16, 19, 19, 29, 34, 45, 45, 77, 88, 128, 128, 129, 143, 143, 156, 156, 165, 165, 167, 169, 169, 171, 284, 284, 302]}}, "density_of_states": {"bin_width_cm-1": 20, "percent_of_modes": [7, 13, 6, 4, 8, 2, 5, 16, 23, 0, 0, 0, 0, 2, 7, 0], "percent_imaginary": 5.8}, "mean_frequency_cm-1": null, "zero_point_energy_meV_per_atom": null, "vibrational_entropy_J_per_K_mol_atoms": null, "isochoric_heat_capacity_J_per_K_mol_atoms": null}, "structure": {"cell": {"a": 4.322, "c": 30.379}, "sites": [["Mg", "2a", 0, 0, 0], ["Hg", "4e", 0, 0, 0.199], ["Hg", "4e", 0, 0, 0.403], ["Se", "2c", 0, 0.5, 0.25], ["Se", "4f", 0, 0.5, 0.0457], ["Se", "4f", 0, 0.5, 0.6481]], "relaxed_in": "r²SCAN+rVV10", "starting_structure": "a calculated one, made by putting other elements into a structure from the Materials Project or the Crystallography Open Database and relaxing it with the learned potential PET-OMat"}, "ground_state": {"method": "r²SCAN+rVV10", "program": "our DFT code", "energy_above_hull_meV_per_atom": 31, "magnetic_order": "none"}, "notes_on_the_results": {"notes": ["It isn't settled whether any mode is imaginary. Although no mode is imaginary at the wavevectors that were calculated, the interpolation makes 5.8% of the modes between them imaginary, down to 28i cm⁻¹. Calculated directly at q = (1/3, 1/3, 0), where it gave 27i, the lowest mode is 15 cm⁻¹. The interpolation dips at q = (1/6, 1/6, 1) and q = (1/3, 0, 1/3) too, where there is no direct result.", "The zone's boundary is listed only where a wave doubles the cell. The softest mode there has 86% of its kinetic energy on Hg and 14% on Se, and moves the atoms mostly along c. Hg moves furthest.", "The sums over the modes don't count as values, since they need every mode to be real, which is in doubt. With every imaginary mode, which is 5.8% of all, taken as a real one of the same size, the sums over the zone give a mean frequency of 119 cm⁻¹, a zero-point energy of 22.1 meV per atom, and at 298 K an entropy of 48.3 and a heat capacity of 24.0 J/(K·mol of atoms). The lowest gap in the spectrum runs from 180 to 259 cm⁻¹.", "It's calculated as a metal, without LO–TO splitting, so if the real crystal has a gap, the top of each band of modes may be too low.", "The dispersion's lines are in the reciprocal axes of the conventional cell, and run from Γ up to the wave that doubles the primitive cell. A point with * is interpolated, which is least sure for the lowest branches, and can make a real mode imaginary. On a superlattice under 10 Å across, a low mode with * can be off by half or more, as one was in our test of HfVGe. Here the interpolation may well make the lowest modes too soft.", "The remaining notes are on the crystal's structure and ground state.", "The ground state's bands, in r²SCAN+rVV10, touch or overlap only slightly, and that functional can close a real gap."]}, "run_times": {"this_property": ["Our DFT code, r²SCAN+rVV10 single point (10 atoms, 392 k-points): 33 s on 4 vCPUs (AMD EPYC).", "Our DFT code, r²SCAN+rVV10 single point, 79 runs: from 23 s (10 atoms, 405 k-points) to 4.0 min (20 atoms, 512 k-points) on 16 vCPUs, summing to 2.1 h.", "phonopy, phonon spectrum and thermal properties from given force constants (10 atoms): 1 s on 4 vCPUs (AMD EPYC).", "phonopy, phonon density of states from given force constants (10 atoms): 2 s on 4 vCPUs (AMD EPYC).", "phonopy, phonon dispersion from given force constants (10 atoms): 2 s on 4 vCPUs (AMD EPYC).", "Together these used 34 vCPU-hours."]}}